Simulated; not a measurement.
{"formula": "Ba3LaBiS6", "space_group": "R-3c", "property": "relaxed structure and formation energy", "method": {"name": "r²SCAN+rVV10", "program": "dft", "known_error": "On compounds with a large volume per atom in our tests, it missed measured formation enthalpies by 0.06 eV per atom and volumes by 1.7% on average. Its competing phases and elements may have used any of our builds. Put on one zero, their energies agreed within 0.13 meV per atom in nine of ten, but about one magnetic run in fifty ended in another state."}, "notes": ["A learned potential took the relaxation's first steps, and DFT finished it. No distortion of lower symmetry was looked for, except any that an order of spins or orbitals brings, so the crystal may be unstable against one.", "The values with spin–orbit coupling rest on a further run, with no atom moved. All the others leave it out. In our tests on four compounds of Pb, formation energies lay 0.12 eV per atom below measured enthalpies on average without the coupling, and 0.03 below with it.", "The hull is built from a list of measured and predicted phases of these elements, in the same method. Most of those were relaxed by a learned potential and then loosely by DFT, which in a few left the potential's cell as it was.", "Without spin–orbit coupling, which lowers free atoms of Tl, Pb, Bi and Po, the cohesive energy is too high.", "The formation energy is relative to bcc Ba, double hcp La, rhombohedral Bi and orthorhombic S₈.", "Our list of phases has no other structure of this formula, so none was compared.", "Without spin–orbit coupling, the gap in r²SCAN+rVV10 of a compound of Pb, Bi or Po can be far wider than the real one, as it is in PbTe and Bi₂Te₃.", "With spin–orbit coupling a gap in r²SCAN+rVV10 is usually too narrow, so it needn't be nearer the real one than the gap without."], "values": {"formation_energy_eV_per_atom": -2.046, "energy_above_hull_meV_per_atom": 0, "cohesive_energy_eV_per_atom": 4.95, "band_gap_eV": 2.31, "gap_is_direct": true, "least_direct_gap_eV": 2.31, "density_g_per_cm3": 5.02, "volume_Å3_per_atom": 28.63, "magnetic_order": "none", "formation_energy_with_spin_orbit_eV_per_atom": -2.014, "band_gap_with_spin_orbit_eV": 2.13, "least_direct_gap_with_spin_orbit_eV": 2.13, "dimensions_of_bonding": 3, "is_polar": false, "nearest_neighbours_Å": {"Bi–S": 2.78, "La–S": 2.92, "Ba–S": 3.16}, "neighbours": {"Ba": "8 S at 3.16 to 3.37 Å", "La": "6 S at 2.92 Å [LaS₆ trigonal prism]", "Bi": "6 S at 2.78 Å [BiS₆ octahedron, angles 86 to 94°]", "S": "1 Bi at 2.78 Å, 1 La at 2.92 Å and 4 Ba at 3.16 to 3.37 Å"}, "shortest_distances_of_other_pairs_Å": {"La–Bi": 3.63}, "lowest_mixture_of_other_formulas": [{"formula": "BaS", "space_group": "Fm-3m", "share_of_atoms": 0.364, "formation_energy_eV_per_atom": -2.448, "structure_is_from": "the Materials Project"}, {"formula": "BaBi2S4", "space_group": "P-6", "share_of_atoms": 0.318, "formation_energy_eV_per_atom": -1.084, "structure_is_from": "the Materials Project"}, {"formula": "BaLa2S4", "space_group": "I-42d", "share_of_atoms": 0.318, "formation_energy_eV_per_atom": -2.524, "structure_is_from": "the Materials Project"}], "energy_above_that_mixture_meV_per_atom": -8}, "structure": {"cell": {"a": 12.252, "c": 14.537}, "sites": [["Ba", "18e", 0.3806, 0, 0.25], ["La", "6a", 0, 0, 0.25], ["Bi", "6b", 0, 0, 0], ["S", "36f", 0.0273, 0.1911, 0.3822]], "relaxed_in": "r²SCAN+rVV10", "before_relaxation": {"source": "a guess, made by putting other elements into another crystal's structure, and relaxing or resizing it with learned potentials", "space_group": "R-3c", "cell": {"a": 12.349, "c": 14.505}, "sites": [["Ba", "18e", 0.3799, 0, 0.25], ["La", "6a", 0, 0, 0.25], ["Bi", "6b", 0, 0, 0], ["S", "36f", 0.0285, 0.1905, 0.382]]}}, "notes_on_the_results": {"notes": ["Through its 8 S, Ba shares faces with 4 Ba and 2 Bi, edges with 4 Ba and 3 La, and corners with 4 Ba, 2 La and 2 Bi. Through its 6 S, La shares faces with 2 Bi, edges with 9 Ba, and corners with 6 Ba. Through its 6 S, Bi shares faces with 6 Ba and 2 La, and corners with 6 Ba.", "The relaxed crystal is itself among the listed phases, one built by analogy with a form of Ba₃SmInS₆.", "No moments survive from a start with parallel spins.", "The band gap is direct, at Γ."]}, "run_times": {"relaxation_and_ground_state": ["The learned potential PET-MAD, first guess at the structure, which DFT may not use (22 atoms): 15 s on 4 vCPUs (AMD EPYC).", "r²SCAN+rVV10 single point, 2 runs (22 atoms): 11 s (3×3×3 k-mesh, spin-polarised) and 11 s (80 k-points) on 16 vCPUs (AMD EPYC).", "r²SCAN+rVV10 single point (22 atoms, 3×3×3 k-mesh): 13 s on 4 vCPUs (AMD EPYC).", "r²SCAN+rVV10 relaxation (22 atoms, 3×3×3 k-mesh, 5 steps): 16 s on 16 vCPUs (AMD EPYC).", "r²SCAN+rVV10 single point with band energies, 3 runs (22 atoms, 3×3×3 k-mesh): from 8 s (bands at 12 k-points) to 15 s (bands at 15 k-points) on 16 vCPUs (AMD EPYC), summing to 36 s.", "r²SCAN+rVV10+SOC single point with band energies, 2 runs (22 atoms, 3×3×3 k-mesh): 24 s (with a search for the band edges over many further k-points) and 29 s (bands at 9 k-points) on 16 vCPUs (AMD EPYC).", "Together these used 36 vCPU-minutes."]}}